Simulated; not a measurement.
{"material": "amorphous B₂O₃ on InAlAs₂", "family": "amorphous insulators on silicon, germanium and other cubic channels", "design": {"channel": "InAlAs2", "host": "B", "guest": null, "share": 0.2, "nitrogen": 0}, "what": "one periodic stack of amorphous B₂O₃ and InAlAs₂(001), with two interfaces", "formula": "Al24In24As40B72O120", "method": "A stack is periodic, with two abrupt interfaces on InAlAs₂(001), and has no native oxide, interlayer, hydrogen or fixed charge. Both of the channel's faces end in Al and In. The insulator has just enough extra anions to take the electrons of the faces' cut bonds. The channel is an unstrained, ordered cell of eight atoms, and not a random alloy. The insulator was melted and quenched between the faces by the learned potential PET-MAD, with every mass set to 25 u, under restraints that keep the channel whole, its back bonds free of anions, the anions apart and the film unpolarised. Then r²SCAN relaxed it for up to about eight steps at one k-point, with the channel's inner planes held, and lined up the two sides by the potentials at their atoms. The insulator's edges are medians over 6 cells of the glass alone, which PET-MAD quenched and r²SCAN relaxed. They are from PBE0 with 1/ε∞ of exact exchange, in one snapshot of PET-MAD's zero-point and 300 K vibrations. The channel's edges are HSE06's at r²SCAN's lattice, with the valence edge raised as spin–orbit coupling raises r²SCAN's. The code is our DFT code, but for the channel's lattice and spin–orbit shift and the glass's ε∞, which are VASP's.", "check_against_measurements": {"summary": "This method failed its check, against internal photoemission from one group on 12 channels and photoemission from seven groups on silicon. Between channels, a change in the insulator's conduction edge over the channel's valence edge was 0.68 eV off (root mean square), where 0.5 was allowed and predicting no change gives 0.70. A change of insulator was 0.69 eV off for electrons, against 0.64, and 0.87 for holes, against 0.92. Without silica, both were about twice as far off as predicting no change. Against internal photoemission, the conduction edges of insulators other than silica lay 0.5 eV too low on silicon, on average, and 0.5 eV too high on germanium. Barriers for holes were 0.7 eV too high on average, and Al₂O₃'s and HfO₂'s on silicon 0.9 to 2.3 eV too high. Nine of the alloy channels weren't compared, SiGe among them. The channel's gap, which the barrier for electrons subtracts, is unchecked, as are the density, the permittivity and the bonds.", "properties": {}}, "caveats": ["The potential feels no long-range field, and it sets where the ions near the interface end up, and so the interface's dipole. Melting eight pairs again in r²SCAN moved their mean barriers by up to 0.7 eV, and the standard errors leave that out.", "A stack has a gap if r²SCAN gives it over 0.3 eV at its one k-point. The others are averaged in, and the mean is unsound if they are the majority.", "By our own rule, a cell is partly crystallised if its cations' strongest Bragg peak is over half a perfect crystal's. Glassy ones have 0.15 to 0.4 of it, and some lie between.", "The hybrid's gaps of these glasses can miss those of real films by about 2 eV either way. Silica's is 9.9 eV against a measured 8.9 (Afanas'ev and Stesmans, 2000)."], "this_stack": {"electron_barrier_ev": 5.245, "hole_barrier_ev": 3.777, "r2scan_gap_at_one_k_point_ev": 1.465}, "mean_of_all_stacks": {"electron_barrier_ev": 4.237, "hole_barrier_ev": 4.786, "percent_with_a_gap": 100.0}, "partly_crystallised": false, "strongest_bragg_peak_of_the_cations": 0.094, "mean_atom_of_the_channel_faces": {"bonds_to_insulator_anions": 2.25, "bonds_to_insulator_cations": 0.188, "bonds_along_the_face": 0.0, "share_with_under_four_bonds": 0.0}, "largest_force_left_ev_angstrom": 0.231, "quench_ps": 13.8, "structure_from_learned_potential": {"lattice_angstrom": [[11.771, 0.0, 0.0], [0.0, 11.771, 0.0], [0.0, 0.0, 34.351]], "sites_fractional": [["Al", 0.0427, 0.9997, 0.447], ["In", 0.2466, 0.2288, 0.4191], ["Al", 0.0056, 0.4922, 0.4261], ["In", 0.2749, 0.7936, 0.4318], ["Al", 0.4983, 0.9758, 0.4281], ["In", 0.7813, 0.2649, 0.4143], ["Al", 0.5127, 0.5309, 0.4275], ["In", 0.7469, 0.7378, 0.423], ["As", 0.1212, 0.374, 0.3825], ["As", 0.398, 0.1156, 0.3826], ["As", 0.1074, 0.8761, 0.3906], ["As", 0.3855, 0.6413, 0.3862], ["As", 0.6111, 0.3792, 0.3863], ["As", 0.9088, 0.1157, 0.3851], ["As", 0.6183, 0.8691, 0.3823], ["As", 0.891, 0.6175, 0.3841], ["Al", 0.0009, 0.2493, 0.341], ["In", 0.2458, 0.9965, 0.3436], ["Al", 0.0014, 0.7512, 0.3435], ["In", 0.2575, 0.5071, 0.343], ["Al", 0.5014, 0.2505, 0.342], ["In", 0.7557, 0.0046, 0.3435], ["Al", 0.5009, 0.7513, 0.341], ["In", 0.7491, 0.4997, 0.3417], ["As", 0.1142, 0.125, 0.2998], ["As", 0.3858, 0.375, 0.2998], ["As", 0.1142, 0.625, 0.2998], ["As", 0.3858, 0.875, 0.2998], ["As", 0.6142, 0.125, 0.2998], ["As", 0.8858, 0.375, 0.2998], ["As", 0.6142, 0.625, 0.2998], ["As", 0.8858, 0.875, 0.2998], ["Al", 0.0, 0.0, 0.257], ["In", 0.25, 0.25, 0.257], ["Al", 0.0, 0.5, 0.257], ["In", 0.25, 0.75, 0.257], ["Al", 0.5, 0.0, 0.257], ["In", 0.75, 0.25, 0.257], ["Al", 0.5, 0.5, 0.257], ["In", 0.75, 0.75, 0.257], ["As", 0.1142, 0.375, 0.2142], ["As", 0.3858, 0.125, 0.2142], ["As", 0.1142, 0.875, 0.2142], ["As", 0.3858, 0.625, 0.2142], ["As", 0.6142, 0.375, 0.2142], ["As", 0.8858, 0.125, 0.2142], ["As", 0.6142, 0.875, 0.2142], ["As", 0.8858, 0.625, 0.2142], ["Al", 0.0, 0.25, 0.1713], ["In", 0.25, 0.0, 0.1713], ["Al", 0.0, 0.75, 0.1713], ["In", 0.25, 0.5, 0.1713], ["Al", 0.5, 0.25, 0.1713], ["In", 0.75, 0.0, 0.1713], ["Al", 0.5, 0.75, 0.1713], ["In", 0.75, 0.5, 0.1713], ["As", 0.1142, 0.125, 0.1285], ["As", 0.3858, 0.375, 0.1285], ["As", 0.1142, 0.625, 0.1285], ["As", 0.3858, 0.875, 0.1285], ["As", 0.6142, 0.125, 0.1285], ["As", 0.8858, 0.375, 0.1285], ["As", 0.6142, 0.625, 0.1285], ["As", 0.8858, 0.875, 0.1285], ["Al", 0.9941, 0.0074, 0.0863], ["In", 0.2557, 0.2476, 0.0855], ["Al", 0.0018, 0.4973, 0.0888], ["In", 0.2551, 0.7461, 0.0858], ["Al", 0.4999, 0.0014, 0.0856], ["In", 0.7527, 0.2444, 0.0847], ["Al", 0.4966, 0.4977, 0.0835], ["In", 0.7489, 0.7484, 0.0869], ["As", 0.1222, 0.3845, 0.0472], ["As", 0.3889, 0.1243, 0.0414], ["As", 0.1218, 0.8878, 0.0486], ["As", 0.3722, 0.614, 0.0385], ["As", 0.6097, 0.3644, 0.0417], ["As", 0.895, 0.1332, 0.0399], ["As", 0.6124, 0.871, 0.044], ["As", 0.8837, 0.6149, 0.0472], ["Al", 0.0196, 0.2866, 0.996], ["In", 0.2428, 0.0088, 0.0], ["Al", 0.0023, 0.7557, 0.0151], ["In", 0.1971, 0.5227, 0.9916], ["Al", 0.4947, 0.2442, 0.9946], ["In", 0.7532, 0.9975, 0.0045], ["Al", 0.4682, 0.7692, 0.0058], ["In", 0.7599, 0.478, 0.0046], ["O", 0.069, 0.4163, 0.9611], ["B", 0.4034, 0.846, 0.9519], ["O", 0.1162, 0.6778, 0.7968], ["B", 0.185, 0.5811, 0.474], ["O", 0.669, 0.4142, 0.8357], ["O", 0.3933, 0.902, 0.7664], ["O", 0.8393, 0.7218, 0.5253], ["B", 0.7466, 0.1851, 0.5036], ["O", 0.4187, 0.9411, 0.6019], ["B", 0.6711, 0.5755, 0.486], ["O", 0.3497, 0.5696, 0.6015], ["B", 0.3843, 0.4035, 0.946], ["O", 0.7197, 0.708, 0.5818], ["O", 0.2161, 0.1476, 0.8521], ["O", 0.87, 0.7293, 0.6677], ["B", 0.1531, 0.4512, 0.8624], ["O", 0.5281, 0.595, 0.6913], ["O", 0.2288, 0.9197, 0.5854], ["O", 0.6027, 0.0472, 0.4553], ["O", 0.6716, 0.7196, 0.6737], ["O", 0.144, 0.6162, 0.6793], ["B", 0.2363, 0.6365, 0.7023], ["O", 0.4973, 0.3655, 0.6609], ["O", 0.8284, 0.8305, 0.7489], ["O", 0.3645, 0.9018, 0.9206], ["O", 0.7736, 0.5194, 0.4878], ["O", 0.5945, 0.2797, 0.8806], ["O", 0.6383, 0.0414, 0.8459], ["O", 0.394, 0.901, 0.4499], ["B", 0.3247, 0.6748, 0.5883], ["B", 0.881, 0.3516, 0.482], ["O", 0.4247, 0.9307, 0.6986], ["B", 0.5463, 0.3102, 0.6312], ["O", 0.7269, 0.5937, 0.8609], ["B", 0.1843, 0.0538, 0.486], ["B", 0.0565, 0.6272, 0.8735], ["O", 0.5764, 0.4613, 0.7577], ["B", 0.8926, 0.7357, 0.7583], ["O", 0.8935, 0.249, 0.6868], ["B", 0.5444, 0.3592, 0.7428], ["B", 0.612, 0.7529, 0.584], ["O", 0.9599, 0.7704, 0.9333], ["O", 0.8195, 0.8245, 0.4665], ["O", 0.619, 0.1077, 0.9804], ["B", 0.0261, 0.047, 0.6543], ["O", 0.5607, 0.7078, 0.8609], ["B", 0.4036, 0.0445, 0.7034], ["O", 0.9642, 0.1298, 0.6363], ["B", 0.5176, 0.289, 0.9091], ["O", 0.5133, 0.2085, 0.9395], ["B", 0.5634, 0.1286, 0.4792], ["O", 0.3106, 0.495, 0.9394], ["O", 0.1072, 0.4162, 0.6819], ["O", 0.3681, 0.3793, 0.5869], ["B", 0.8411, 0.8215, 0.505], ["O", 0.7955, 0.9411, 0.8715], ["B", 0.2044, 0.3724, 0.6978], ["O", 0.4308, 0.6689, 0.5047], ["O", 0.2423, 0.1116, 0.5147], ["B", 0.0799, 0.898, 0.7737], ["O", 0.7019, 0.5943, 0.7267], ["B", 0.0468, 0.6952, 0.9406], ["B", 0.5643, 0.0176, 0.8749], ["B", 0.4006, 0.8864, 0.883], ["B", 0.0714, 0.5258, 0.6786], ["O", 0.8999, 0.493, 0.9282], ["O", 0.1413, 0.9483, 0.4845], ["O", 0.1244, 0.1607, 0.7215], ["O", 0.7951, 0.3415, 0.7377], ["O", 0.4194, 0.27, 0.532], ["O", 0.7999, 0.0037, 0.8069], ["B", 0.7807, 0.0684, 0.7744], ["O", 0.1488, 0.1165, 0.4525], ["O", 0.084, 0.1725, 0.974], ["B", 0.8334, 0.4939, 0.522], ["O", 0.8692, 0.9192, 0.5245], ["B", 0.1575, 0.1583, 0.9428], ["B", 0.1742, 0.2315, 0.7483], ["O", 0.0995, 0.9832, 0.6324], ["O", 0.7104, 0.5683, 0.7933], ["O", 0.8994, 0.8469, 0.9943], ["O", 0.9587, 0.5497, 0.6743], ["O", 0.8235, 0.5491, 0.5559], ["B", 0.583, 0.1095, 0.9432], ["B", 0.7923, 0.9139, 0.7247], ["O", 0.7056, 0.5069, 0.9487], ["B", 0.3917, 0.2351, 0.4963], ["B", 0.0232, 0.7434, 0.8143], ["O", 0.4289, 0.4575, 0.4595], ["B", 0.234, 0.1343, 0.8126], ["O", 0.4432, 0.3754, 0.9125], ["O", 0.4649, 0.968, 0.8655], ["O", 0.6034, 0.8471, 0.6073], ["O", 0.6105, 0.2646, 0.7486], ["O", 0.2368, 0.4802, 0.4839], ["B", 0.8157, 0.3283, 0.6986], ["B", 0.4995, 0.112, 0.6439], ["O", 0.9149, 0.715, 0.7958], ["B", 0.0681, 0.0594, 0.7252], ["O", 0.9039, 0.4008, 0.5169], ["O", 0.3388, 0.64, 0.6847], ["O", 0.4575, 0.7504, 0.7272], ["O", 0.7697, 0.1827, 0.7794], ["O", 0.3947, 0.3532, 0.9806], ["B", 0.1715, 0.2368, 0.8723], ["B", 0.4114, 0.3573, 0.6877], ["O", 0.3567, 0.8676, 0.9889], ["O", 0.1395, 0.8244, 0.7495], ["O", 0.3586, 0.0832, 0.7378], ["O", 0.7743, 0.023, 0.7381], ["O", 0.4689, 0.5149, 0.5485], ["B", 0.2124, 0.1323, 0.553], ["O", 0.6436, 0.3532, 0.6139], ["O", 0.4167, 0.6041, 0.8934], ["O", 0.825, 0.2665, 0.6218], ["B", 0.9558, 0.4283, 0.9542], ["O", 0.6308, 0.6006, 0.4484], ["O", 0.3775, 0.7849, 0.8655], ["O", 0.2036, 0.3364, 0.7358], ["O", 0.2703, 0.2112, 0.5741], ["B", 0.3306, 0.4206, 0.4732], ["O", 0.6214, 0.6076, 0.5183], ["O", 0.143, 0.2268, 0.9108], ["O", 0.4264, 0.1219, 0.675], ["O", 0.9209, 0.3834, 0.4464], ["B", 0.4404, 0.664, 0.7007], ["O", 0.0193, 0.7185, 0.8559], ["O", 0.2288, 0.6461, 0.7415], ["B", 0.6637, 0.536, 0.7585], ["O", 0.4901, 0.7696, 0.9547], ["B", 0.7409, 0.3378, 0.6347], ["B", 0.7831, 0.4666, 0.9236], ["O", 0.4404, 0.349, 0.726], ["O", 0.7228, 0.7647, 0.8962], ["O", 0.2422, 0.0825, 0.9467], ["B", 0.3503, 0.0102, 0.7692], ["B", 0.8897, 0.8365, 0.9551], ["O", 0.2389, 0.6835, 0.4833], ["O", 0.8021, 0.1052, 0.5232], ["O", 0.0618, 0.0074, 0.7604], ["B", 0.3251, 0.8738, 0.6004], ["O", 0.1526, 0.3389, 0.8548], ["B", 0.6705, 0.6887, 0.872], ["O", 0.6316, 0.1939, 0.5022], ["O", 0.4491, 0.1539, 0.4765], ["O", 0.0831, 0.6779, 0.9793], ["B", 0.3227, 0.6815, 0.5148], ["B", 0.9211, 0.65, 0.6908], ["O", 0.5198, 0.7098, 0.5658], ["B", 0.4508, 0.697, 0.8726], ["B", 0.8959, 0.2152, 0.6484], ["B", 0.7027, 0.5249, 0.8293], ["O", 0.8913, 0.3595, 0.9803], ["O", 0.3013, 0.3684, 0.6762], ["O", 0.597, 0.0357, 0.9139], ["B", 0.7454, 0.9962, 0.8408], ["O", 0.3021, 0.0437, 0.803], ["O", 0.0868, 0.5817, 0.4547], ["B", 0.636, 0.634, 0.6968], ["O", 0.5652, 0.0181, 0.638], ["O", 0.1879, 0.2069, 0.7868], ["O", 0.0972, 0.6355, 0.9127], ["B", 0.5104, 0.6255, 0.535], ["O", 0.7591, 0.3852, 0.8963], ["O", 0.7639, 0.8933, 0.6867], ["B", 0.5286, 0.9299, 0.6157], ["O", 0.1224, 0.0803, 0.5708], ["O", 0.8043, 0.8982, 0.9384], ["O", 0.0611, 0.5177, 0.8588], ["O", 0.7471, 0.3817, 0.6721], ["B", 0.7253, 0.2631, 0.7554], ["O", 0.2565, 0.5036, 0.8713], ["O", 0.3129, 0.3006, 0.4745], ["B", 0.7716, 0.8675, 0.8998], ["B", 0.3989, 0.4897, 0.5781], ["B", 0.4233, 0.8594, 0.7306], ["B", 0.8702, 0.0218, 0.5061], ["B", 0.788, 0.6626, 0.5545], ["B", 0.6747, 0.3623, 0.8708], ["B", 0.7698, 0.7816, 0.6754], ["O", 0.8029, 0.2634, 0.479], ["B", 0.1474, 0.9946, 0.5966], ["O", 0.3289, 0.7644, 0.6129], ["B", 0.3244, 0.5384, 0.8993], ["O", 0.515, 0.2027, 0.6198], ["O", 0.9262, 0.0454, 0.473], ["O", 0.0158, 0.0173, 0.6927], ["O", 0.937, 0.6648, 0.7298], ["B", 0.3535, 0.2874, 0.5645], ["O", 0.0429, 0.8663, 0.8089], ["O", 0.2784, 0.6886, 0.5508], ["B", 0.159, 0.7146, 0.7633]]}, "structure_after_r2scan": {"lattice_angstrom": [[11.771, 0.0, 0.0], [0.0, 11.771, 0.0], [0.0, 0.0, 34.351]], "sites_fractional": [["Al", 0.0259, 0.9972, 0.4372], ["In", 0.2371, 0.2298, 0.4243], ["Al", 0.9947, 0.4956, 0.4239], ["In", 0.255, 0.8081, 0.4349], ["Al", 0.4894, 0.9812, 0.4277], ["In", 0.7747, 0.2666, 0.4132], ["Al", 0.4921, 0.5308, 0.431], ["In", 0.7298, 0.7315, 0.4294], ["As", 0.1191, 0.3747, 0.3837], ["As", 0.3881, 0.122, 0.3842], ["As", 0.1039, 0.8726, 0.3849], ["As", 0.3768, 0.6493, 0.3887], ["As", 0.6032, 0.3804, 0.3878], ["As", 0.9045, 0.1196, 0.3834], ["As", 0.6148, 0.8683, 0.3847], ["As", 0.878, 0.6255, 0.3854], ["Al", 0.003, 0.2516, 0.3407], ["In", 0.2464, 0.9974, 0.3429], ["Al", 0.9954, 0.7464, 0.3422], ["In", 0.2588, 0.5088, 0.3446], ["Al", 0.4992, 0.2506, 0.3425], ["In", 0.7521, 0.0003, 0.344], ["Al", 0.4988, 0.7492, 0.3424], ["In", 0.7449, 0.4977, 0.3426], ["As", 0.1142, 0.125, 0.2998], ["As", 0.3858, 0.375, 0.2998], ["As", 0.1142, 0.625, 0.2998], ["As", 0.3858, 0.875, 0.2998], ["As", 0.6142, 0.125, 0.2998], ["As", 0.8858, 0.375, 0.2998], ["As", 0.6142, 0.625, 0.2998], ["As", 0.8858, 0.875, 0.2998], ["Al", 0.0, 0.0, 0.257], ["In", 0.25, 0.25, 0.257], ["Al", 0.0, 0.5, 0.257], ["In", 0.25, 0.75, 0.257], ["Al", 0.5, 0.0, 0.257], ["In", 0.75, 0.25, 0.257], ["Al", 0.5, 0.5, 0.257], ["In", 0.75, 0.75, 0.257], ["As", 0.1142, 0.375, 0.2142], ["As", 0.3858, 0.125, 0.2142], ["As", 0.1142, 0.875, 0.2142], ["As", 0.3858, 0.625, 0.2142], ["As", 0.6142, 0.375, 0.2142], ["As", 0.8858, 0.125, 0.2142], ["As", 0.6142, 0.875, 0.2142], ["As", 0.8858, 0.625, 0.2142], ["Al", 0.0, 0.25, 0.1713], ["In", 0.25, 0.0, 0.1713], ["Al", 0.0, 0.75, 0.1713], ["In", 0.25, 0.5, 0.1713], ["Al", 0.5, 0.25, 0.1713], ["In", 0.75, 0.0, 0.1713], ["Al", 0.5, 0.75, 0.1713], ["In", 0.75, 0.5, 0.1713], ["As", 0.1142, 0.125, 0.1285], ["As", 0.3858, 0.375, 0.1285], ["As", 0.1142, 0.625, 0.1285], ["As", 0.3858, 0.875, 0.1285], ["As", 0.6142, 0.125, 0.1285], ["As", 0.8858, 0.375, 0.1285], ["As", 0.6142, 0.625, 0.1285], ["As", 0.8858, 0.875, 0.1285], ["Al", 0.9971, 0.0048, 0.0854], ["In", 0.2579, 0.2453, 0.0855], ["Al", 0.0017, 0.4973, 0.0885], ["In", 0.2544, 0.747, 0.0864], ["Al", 0.5017, 0.0017, 0.0847], ["In", 0.7567, 0.2403, 0.0844], ["Al", 0.4989, 0.4979, 0.0846], ["In", 0.751, 0.7471, 0.0872], ["As", 0.1225, 0.3822, 0.0481], ["As", 0.3912, 0.1271, 0.0387], ["As", 0.1259, 0.8869, 0.0464], ["As", 0.3726, 0.6121, 0.0405], ["As", 0.6155, 0.3686, 0.0421], ["As", 0.899, 0.1305, 0.0384], ["As", 0.6182, 0.8718, 0.0444], ["As", 0.8866, 0.616, 0.0459], ["Al", 0.029, 0.2833, 0.995], ["In", 0.2471, 0.0076, 0.9967], ["Al", 0.0046, 0.7558, 0.0128], ["In", 0.2011, 0.5224, 0.9942], ["Al", 0.4898, 0.2663, 0.9965], ["In", 0.7611, 0.9903, 0.0022], ["Al", 0.4716, 0.7644, 0.0091], ["In", 0.7693, 0.4742, 0.003], ["O", 0.0823, 0.4119, 0.9615], ["B", 0.4415, 0.8619, 0.9567], ["O", 0.124, 0.7224, 0.7923], ["B", 0.1716, 0.5831, 0.4715], ["O", 0.6496, 0.4607, 0.8339], ["O", 0.4072, 0.9041, 0.7665], ["O", 0.8, 0.7329, 0.5479], ["B", 0.7456, 0.175, 0.5], ["O", 0.3939, 0.9249, 0.6108], ["B", 0.6533, 0.5601, 0.4897], ["O", 0.3031, 0.549, 0.5977], ["B", 0.3971, 0.434, 0.95], ["O", 0.6725, 0.6439, 0.5915], ["O", 0.2167, 0.1527, 0.8484], ["O", 0.8824, 0.7316, 0.6719], ["B", 0.1488, 0.442, 0.8631], ["O", 0.5369, 0.6257, 0.6778], ["O", 0.2034, 0.8954, 0.5941], ["O", 0.5904, 0.0595, 0.4539], ["O", 0.6851, 0.7595, 0.6721], ["O", 0.143, 0.6229, 0.699], ["B", 0.2471, 0.6569, 0.7112], ["O", 0.4829, 0.3611, 0.6366], ["O", 0.8284, 0.8486, 0.7524], ["O", 0.4449, 0.9459, 0.9298], ["O", 0.7673, 0.5322, 0.4912], ["O", 0.6242, 0.3292, 0.8869], ["O", 0.6548, 0.0408, 0.8393], ["O", 0.3838, 0.9085, 0.45], ["B", 0.3032, 0.6594, 0.5866], ["B", 0.8758, 0.3509, 0.4813], ["O", 0.4452, 0.9241, 0.6988], ["B", 0.5766, 0.3041, 0.6248], ["O", 0.7061, 0.651, 0.8495], ["B", 0.1585, 0.0397, 0.4826], ["B", 0.0784, 0.6387, 0.87], ["O", 0.5735, 0.4785, 0.7462], ["B", 0.8918, 0.7539, 0.7635], ["O", 0.9176, 0.2799, 0.6904], ["B", 0.5542, 0.3731, 0.731], ["B", 0.572, 0.7041, 0.588], ["O", 0.9541, 0.7526, 0.9302], ["O", 0.7481, 0.7874, 0.4834], ["O", 0.6418, 0.0969, 0.9743], ["B", 0.0376, 0.0685, 0.6608], ["O", 0.52, 0.7072, 0.8623], ["B", 0.4299, 0.0395, 0.7021], ["O", 0.0018, 0.1637, 0.6417], ["B", 0.5508, 0.3334, 0.9163], ["O", 0.5455, 0.243, 0.9443], ["B", 0.5569, 0.1412, 0.4787], ["O", 0.32, 0.522, 0.9435], ["O", 0.1219, 0.4272, 0.6821], ["O", 0.2863, 0.3604, 0.5813], ["B", 0.8051, 0.8048, 0.5171], ["O", 0.8119, 0.9513, 0.8702], ["B", 0.2241, 0.3836, 0.6936], ["O", 0.4131, 0.6375, 0.5029], ["O", 0.2028, 0.0872, 0.5151], ["B", 0.0772, 0.9486, 0.7803], ["O", 0.7027, 0.611, 0.7174], ["B", 0.0501, 0.689, 0.9384], ["B", 0.5821, 0.0445, 0.8697], ["B", 0.4284, 0.9259, 0.8908], ["B", 0.0783, 0.5321, 0.6884], ["O", 0.9211, 0.502, 0.9292], ["O", 0.1287, 0.932, 0.4734], ["O", 0.1467, 0.189, 0.7253], ["O", 0.8014, 0.3566, 0.7398], ["O", 0.3879, 0.229, 0.541], ["O", 0.8302, 0.0287, 0.8072], ["B", 0.7968, 0.0903, 0.7754], ["O", 0.125, 0.1139, 0.4515], ["O", 0.1011, 0.1709, 0.9745], ["B", 0.8257, 0.4932, 0.5241], ["O", 0.8684, 0.9012, 0.5226], ["B", 0.1545, 0.1447, 0.9392], ["B", 0.2096, 0.2599, 0.7486], ["O", 0.0845, 0.9825, 0.6393], ["O", 0.6931, 0.597, 0.7844], ["O", 0.9037, 0.8449, 0.9897], ["O", 0.965, 0.5525, 0.6839], ["O", 0.8173, 0.5374, 0.5597], ["B", 0.6063, 0.1335, 0.9401], ["B", 0.8123, 0.9345, 0.7265], ["O", 0.723, 0.5041, 0.9465], ["B", 0.378, 0.2329, 0.5026], ["B", 0.0327, 0.7751, 0.8153], ["O", 0.4041, 0.4394, 0.4556], ["B", 0.2516, 0.1476, 0.8101], ["O", 0.4777, 0.4212, 0.9215], ["O", 0.4773, 0.9968, 0.8646], ["O", 0.5643, 0.8077, 0.6053], ["O", 0.614, 0.2817, 0.7454], ["O", 0.2176, 0.4807, 0.4824], ["B", 0.8264, 0.3444, 0.7011], ["B", 0.536, 0.0959, 0.6423], ["O", 0.9211, 0.7423, 0.801], ["B", 0.0766, 0.0985, 0.7318], ["O", 0.8947, 0.4007, 0.5161], ["O", 0.3441, 0.6213, 0.6927], ["O", 0.472, 0.7456, 0.7281], ["O", 0.764, 0.1998, 0.7811], ["O", 0.3887, 0.3695, 0.982], ["B", 0.1585, 0.232, 0.8693], ["B", 0.4198, 0.3595, 0.6702], ["O", 0.3747, 0.8739, 0.9904], ["O", 0.1441, 0.8894, 0.7537], ["O", 0.3808, 0.0831, 0.7352], ["O", 0.7944, 0.0449, 0.7388], ["O", 0.4153, 0.4761, 0.5451], ["B", 0.171, 0.0966, 0.5538], ["O", 0.6723, 0.3592, 0.6114], ["O", 0.3493, 0.6321, 0.8851], ["O", 0.8631, 0.2973, 0.6237], ["B", 0.9702, 0.4286, 0.9541], ["O", 0.6137, 0.5928, 0.4525], ["O", 0.3687, 0.8302, 0.881], ["O", 0.243, 0.3595, 0.7324], ["O", 0.2253, 0.1736, 0.5766], ["B", 0.3104, 0.4153, 0.4756], ["O", 0.5892, 0.5468, 0.5207], ["O", 0.1308, 0.2126, 0.9077], ["O", 0.4643, 0.1122, 0.6735], ["O", 0.9089, 0.3893, 0.4455], ["B", 0.4489, 0.6656, 0.6994], ["O", 0.0467, 0.7367, 0.8556], ["O", 0.2558, 0.731, 0.7407], ["B", 0.657, 0.5569, 0.7491], ["O", 0.5075, 0.7673, 0.9589], ["B", 0.7644, 0.3492, 0.635], ["B", 0.8054, 0.4864, 0.9202], ["O", 0.4697, 0.3554, 0.7056], ["O", 0.673, 0.8126, 0.8888], ["O", 0.2275, 0.056, 0.94], ["B", 0.364, 0.0132, 0.7671], ["B", 0.8883, 0.8259, 0.9508], ["O", 0.2275, 0.6835, 0.4818], ["O", 0.7895, 0.0804, 0.5146], ["O", 0.0549, 0.0601, 0.7689], ["B", 0.3037, 0.8537, 0.6068], ["O", 0.1214, 0.3335, 0.8537], ["B", 0.6335, 0.7246, 0.8665], ["O", 0.6326, 0.2011, 0.501], ["O", 0.4447, 0.1738, 0.4778], ["O", 0.0846, 0.6757, 0.9774], ["B", 0.3095, 0.6711, 0.5134], ["B", 0.9238, 0.6548, 0.6981], ["O", 0.4857, 0.6607, 0.5666], ["B", 0.4139, 0.7249, 0.8764], ["B", 0.9307, 0.2491, 0.6521], ["B", 0.6824, 0.5688, 0.822], ["O", 0.9021, 0.3577, 0.9781], ["O", 0.3052, 0.3655, 0.6662], ["O", 0.6189, 0.0911, 0.9043], ["B", 0.7669, 0.0072, 0.8385], ["O", 0.3084, 0.0503, 0.7995], ["O", 0.0749, 0.5883, 0.4515], ["B", 0.643, 0.6637, 0.6883], ["O", 0.5708, 0.9926, 0.629], ["O", 0.2366, 0.2385, 0.7864], ["O", 0.1111, 0.6379, 0.9107], ["B", 0.4785, 0.5794, 0.5349], ["O", 0.7852, 0.4488, 0.8835], ["O", 0.803, 0.9144, 0.6875], ["B", 0.5085, 0.9036, 0.6155], ["O", 0.0856, 0.0352, 0.5702], ["O", 0.8014, 0.8867, 0.9348], ["O", 0.0852, 0.5333, 0.8527], ["O", 0.75, 0.3811, 0.6737], ["B", 0.7258, 0.2798, 0.7556], ["O", 0.2486, 0.4562, 0.8841], ["O", 0.2909, 0.2982, 0.4843], ["B", 0.7632, 0.8808, 0.8958], ["B", 0.3397, 0.4627, 0.5745], ["B", 0.4384, 0.8556, 0.7317], ["B", 0.857, 0.9937, 0.4994], ["B", 0.7602, 0.6397, 0.5664], ["B", 0.6846, 0.415, 0.8679], ["B", 0.792, 0.8021, 0.6771], ["O", 0.8118, 0.2519, 0.478], ["B", 0.1213, 0.9727, 0.602], ["O", 0.3141, 0.7406, 0.6142], ["B", 0.3011, 0.5434, 0.9018], ["O", 0.5821, 0.188, 0.6242], ["O", 0.9025, 0.0043, 0.4636], ["O", 0.0277, 0.0494, 0.7], ["O", 0.9282, 0.6739, 0.737], ["B", 0.3006, 0.2568, 0.5666], ["O", 0.0417, 0.9012, 0.8133], ["O", 0.2661, 0.6889, 0.5489], ["B", 0.1714, 0.7787, 0.7631]]}, "definitions": "The barrier for holes is the channel's valence edge less the insulator's, and that for electrons is the insulator's conduction edge less the channel's. By our own rule, the glass's valence edge passes over one filled level for every 20 anions, which in oxides usually puts it 0.2 to 0.7 eV under the highest, and with nitrogen can put it further. Its conduction edge passes over up to as many empty levels that are spread over fewer than ten atoms.", "run_times": ["r²SCAN and HSE06 on the channel's crystal in our DFT code (8 atoms): 322 s on 16 vCPUs (Intel Xeon).", "melt, quench and vibrations of the glass with PET-MAD, 6 runs (130 atoms): 1,594 to 1,760 s each on 4 vCPUs (Intel Xeon).", "r²SCAN relaxation of the glass in our DFT code, 6 runs (130 atoms): 505 to 1,236 s each on 16 vCPUs (AMD EPYC, Intel Xeon).", "levels of the glass in our DFT code, once with HSE06 and twice with dielectric-dependent PBE0, 6 runs (130 atoms): 222 to 370 s each on 16 vCPUs (AMD EPYC, Intel Xeon).", "melt and quench of the insulator on the channel with PET-MAD, 10 runs (280 atoms): 725 to 1,945 s each on 16 vCPUs (AMD EPYC, Intel Xeon).", "r²SCAN relaxation of the stack in our DFT code, 10 runs (280 atoms): 270 to 1,037 s each on 16 vCPUs (AMD EPYC, Intel Xeon)."]}